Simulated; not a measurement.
{"formula": "Sr3Ni2Ga3", "space_group": "Cmcm", "property": "optical response and colour of a metal", "method": {"name": "r²SCAN", "program": "dft", "known_error": "In our tests on 21 metals, its reflectance near 633 nm missed the measured one by 4 percentage points in the median, but by 19 to 28 in copper, TiN and AuAl₂, and in an earlier test by 38 in VN."}, "notes": ["The spectrum is that of independent particles, without local fields or spin–orbit coupling. The free electrons' damping isn't calculated, but taken as 0.1 eV. The transitions between bands are smeared by 0.1 eV, and their lifetimes, which would smooth peaks and dips, are left out.", "A reflectance is a flat surface's at normal incidence, and the colour is that of its mirror reflection in daylight. They and ε are means over polarisations. The film is free-standing and has that mean ε, and the sunlight is AM1.5G. The sphere is far smaller than the wavelength, and a value for a range is a mean over photon energy.", "The lowest plasmon is taken as the first energy at which ε₁ rises through zero with an ε₂ under 2, or under 5 if that zero is sharp. The strongest peak of energy loss can lie far higher. Over 8 eV ε₁ often grazes zero, so the plasmon can be many eV wide, and another zero could have counted. Its energy hasn't been tested against measurement."], "values": {"unscreened_plasma_energy_of_free_electrons_eV": 3.01, "least_unscreened_plasma_energy_over_polarisations_eV": 1.58, "polarisation_of_plasmon_and_onset": "along a", "lowest_plasmon_eV": 11.59, "interband_onset_eV": null, "reflectance_percent": {"450 nm": 48, "550 nm": 56, "633 nm": 57, "650 nm": 57}, "permittivity_at_633_nm": {"ε1": -5.0, "ε2": 12}, "interband_ε2": {"0.5 eV": 96, "0.75 eV": 48, "1 eV": 30, "1.25 eV": 19, "1.5 eV": 16, "2 eV": 12, "3 eV": 7.6, "5 eV": 3.7}, "plasmonic_quality_−ε1/ε2_at_633_nm": 0.4, "colour_CIELAB": {"L*": 79, "a*": 0, "b*": 7, "C*": 7}, "sunlight_absorbed_by_an_opaque_piece_percent": 39, "daylight_through_a_10_nm_film_percent": 38, "width_of_hyperbolic_range_eV": 0.0, "absorption_of_a_small_sphere_in_water_um2_per_um3": {"400 to 700 nm": 27, "700 to 1350 nm": 6.7}, "mean_interband_ε2_from_800_to_2500_nm": 37}, "structure": {"cell": {"a": 4.168, "b": 11.65, "c": 15.559}, "sites": [["Sr", "4c", 0, 0.1447, 0.25], ["Sr", "8f", 0, 0.4428, 0.1048], ["Ni", "8f", 0, 0.2646, 0.6085], ["Ga", "4c", 0, 0.8425, 0.25], ["Ga", "8f", 0, 0.1795, 0.0384]], "relaxed_in": "r²SCAN", "starting_structure": "a guess, made by putting other elements into a known structure and scaling its cell"}, "ground_state": {"method": "r²SCAN", "program": "dft", "energy_above_hull_meV_per_atom": 74, "magnetic_order": "none"}, "notes_on_the_results": {"notes": ["The free electrons' plasma energy is 3.01 eV (4.5 along a, 1.6 along b and 2.2 along c). The plasmon is given for light polarised along a, where the crystal conducts best. That polarisation's ε₁ first rises through zero at 5.08 eV, but with an ε₂ of 3.2 that is too damped to count as a plasmon. With such a loss a zero counts only if its width is under a fifth of its energy, and this one's width is 4.43 eV. The lowest zero that is sharp, or has little loss, is the plasmon at 11.59 eV.", "For light polarised along a, the ε₂ of the transitions between bands is already over 1 at 0.3 eV, the lowest energy that is looked at, so no onset is given. A clear window, in which it stays under 1 just above the plasmon, is looked for only where the plasmon lies under 5 eV.", "At 633 nm, by axis, ε is −9.6 + 10i along a, 0.74 + 13i along b and −6.0 + 15i along c. Depending on the polarisation, it reflects 67% along a, 45% along b and 58% along c, a contrast of 22 points.", "Between 0.5 and 5 eV, a small sphere of it in water absorbs with its most prominent peak at 4.44 eV, where its cross-section for each volume is 97 μm² per μm³ and ε is −2.5 + 4.2i for the polarisation that absorbs most. The sphere's plasmon needs ε₁ near −3.5 and a small ε₂.", "From 5.09 eV to 6.29 eV, ε₁ is negative for one polarisation and positive for another, and that is the widest of several such stretches. But to count as hyperbolic it has to be larger in size than ε₂ in both, and no such range is 0.05 eV wide. Within that stretch it comes nearest at 5.76 eV, where ε is −0.02 + 3.6i along a, 0.41 + 4.2i along b and −0.40 + 4.1i along c.", "The remaining notes are on the crystal's structure and ground state.", "Another structure of this formula, one from Alexandria in space group C2/m, lies 25 meV per atom below the crystal."]}, "run_times": {"this_property": ["r²SCAN single point with independent-particle optics (16 atoms, 225 k-points, 264 bands, k·p interpolation between the k-points): 3.0 min on 16 vCPUs (Intel Xeon)."]}}